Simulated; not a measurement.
{"formula": "YBi2O4Br", "space_group": "P4/mmm", "property": "spin–orbit splittings at the band edges", "method": {"name": "r²SCAN with spin–orbit coupling", "program": "dft", "known_error": "In our tests on 11 semiconductors with no atom heavier than tellurium, r²SCAN's split-off energies were typically 5% under the measured ones (in Carrier and Wei, arXiv:cond-mat/0403409), while its gaps are usually too narrow, and its spin splittings have had only one test against measurement (Sakano et al., arXiv:1205.3005)."}, "notes": ["The bands, and so the gap, were made self-consistent with spin–orbit coupling, with no atom moved.", "The crystal has an inversion, which with time reversal keeps every level twofold, so no band's spins are split.", "The remaining notes are on the crystal's structure and ground state.", "The gap in r²SCAN is typically 20 to 30% too narrow, by our tests.", "With spin–orbit coupling a gap in r²SCAN is usually too narrow, so it needn't be nearer the real one than the gap without."], "structure": {"cell": {"a": 3.879, "c": 9.26}, "sites": [["Y", "1a", 0, 0, 0], ["Bi", "2h", 0.5, 0.5, 0.2679], ["O", "4i", 0, 0.5, 0.1488], ["Br", "1b", 0, 0, 0.5]], "relaxed_in": "r²SCAN", "starting_structure": "a measured one from the Crystallography Open Database"}, "values": {"r²SCAN_gap_without_the_coupling_eV": 1.81, "r²SCAN_gap_with_the_coupling_eV": 1.59, "valence_top_at": "R", "conduction_bottom_at": "Γ", "valence_spin_splitting_meV": 0, "valence_spin_splitting_coefficient_α_eV_Å": 0, "conduction_spin_splitting_meV": 0, "conduction_spin_splitting_coefficient_α_eV_Å": 0}, "ground_state": {"method": "r²SCAN", "program": "dft", "energy_above_hull_meV_per_atom": 0, "magnetic_order": "none"}, "notes_on_the_results": {"notes": ["Without the coupling, neither edge is a threefold level that lies clear of the other bands, so no split-off energy is given."]}, "run_times": {"this_property": ["r²SCAN+SOC single point with band energies (8 atoms, 72 k-points, with a search for the band edges over many further k-points): 9 s on 16 vCPUs (AMD EPYC)."]}}